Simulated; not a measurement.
{"formula": "RbNa2UCl6", "space_group": "R3", "property": "effective masses", "method": {"name": "r²SCAN+U without spin–orbit coupling or phonons, as the bare bands' conductivity masses, averaged over each edge's carriers at 300 K", "program": "The DFT code and BoltzTraP2 26.3.1"}, "notes": ["A carrier's mass is the harmonic mean over directions.", "The distance to the next band is the least at one k-point, among the states within 0.1 eV of the edge.", "A density-of-states mass is that of one band with both spins which would hold as many carriers.", "The moments are held in their order, which a real crystal may have lost at 300 K. Another order, even of nearly the same energy, can halve or double a heavy mass.", "Values are capped at 50 mₑ. A heavier mass is only rough, and the interpolation's noise can make it far too light.", "These masses can depend strongly on the U, and with the same U two codes differed by a quarter in one of our tests. Real carriers in such a crystal may hop as small polarons, which are left out.", "In reality an actinide's 5f bands are much changed by spin–orbit coupling and by correlation, which are left out, so the figures for any edge that is made of them are only a rough guide.", "Coordinates of k are in the reciprocal axes of the conventional cell.", "The remaining notes are on the crystal's structure and ground state.", "The ground state's moments on uranium are the spins alone, without the orbital moments that spin–orbit coupling brings. The real moments on uranium, and their order, may be quite different, or they may vanish.", "In our tests on UO₂, CeO₂ and CeF₃, the gap in r²SCAN+U was about 1 to 3 eV too narrow (against the measured gaps in Chen and Kaltsoyannis, J. Phys. Chem. C 126, 11426, 2022; Lukens et al., Chemical Science, 2023; and Itoh et al., Journal of Luminescence, 2009).", "With spin–orbit coupling a gap in r²SCAN+U is usually too narrow, so it needn't be nearer the real one than the gap without.", "r²SCAN+U can choose the wrong magnetic order, or give one to a crystal that really has none."], "caution": "Some of these results are doubtful; see the notes after them.", "structure": {"cell": {"a": 7.285, "c": 19.553}, "sites": [["Rb", "3a", 0, 0, 0], ["Na", "3a", 0, 0, 0.2088], ["Na", "3a", 0, 0, 0.7221], ["U", "3a", 0, 0, 0.5235], ["Cl", "9b", 0.0119, 0.3421, 0.7915], ["Cl", "9b", 0.0949, 0.7422, 0.2853]], "relaxed_in": "r²SCAN+U (U = 1 eV on uranium)", "starting_structure": "a calculated one from the Alexandria database"}, "values": {"electron_mass_mₑ": 13, "electron_masses_by_direction_mₑ": {"in the ab plane": 20, "along c": 7.4}, "electron_density_of_states_mass_mₑ": 3.3, "effective_density_of_conduction_states_at_300_K_per_cm3": 1.5e+20, "conduction_bottom_at": "Γ", "distance_to_the_next_conduction_band_of_its_spin_eV": 0.01, "distance_to_the_conduction_bottom_of_the_other_spin_eV": 0.25, "hole_mass_mₑ": "over 50", "hole_masses_by_direction_mₑ": {"in the ab plane": "over 50", "along c": "over 50"}, "hole_density_of_states_mass_mₑ": 36, "effective_density_of_valence_states_at_300_K_per_cm3": 5.5e+21, "valence_top_at": "near k = (0.39, −0.27, 0.37)", "distance_to_the_next_valence_band_of_its_spin_eV": 0.0, "distance_to_the_valence_top_of_the_other_spin_eV": "over 3"}, "ground_state": {"method": "r²SCAN+U", "program": "dft", "energy_above_hull_meV_per_atom": 42, "magnetic_order": "ferromagnetic", "kind_of_order_is_decided_in_this_method": false}, "notes_on_the_results": {"notes": ["The valence band comes within 0.02 eV of its top at Γ too.", "Holes, whose edge lies at a point near k = (0.39, −0.27, 0.37): 500 mₑ in the ab plane and 400 along c, with a harmonic mean of 460. Their band comes within 0.02 eV of that edge at Γ, where the gap counts as direct. Their density-of-states mass, that of one band with both spins which would hold as many carriers as all their valleys do, is 36.4 mₑ. At the edge's own wavevector, the next band of its spin lies 0.02 eV lower. Among the states within 0.1 eV of the edge, that vertical distance falls to zero. The other spin's edge lies about 3.15 eV lower.", "A check of the slopes at some points suggests that the interpolation makes the holes about 10% too heavy.", "The remaining notes are on the crystal's structure and ground state.", "The magnetic order is undecided, since the lowest states are too close to rank with confidence. The spins lie 7.3 Å or more apart and hardly couple, so they would be paramagnetic at all but the lowest temperatures.", "The gap depends on the order: in r²SCAN+U and on the same k-points, another state, with opposed spins and no net moment, has a gap that is 0.07 eV wider."], "on_the_method": {"known_error": "We have no test on magnets or on bands as narrow as its electrons' and holes', whose masses depend strongly on the functional and the U, and whose real carriers often hop as small polarons."}}, "run_times": {"this_property": ["r²SCAN+U single point with band energies, 6 runs (10 atoms, 128 k-points, spin-polarised): from 10 s (bands at 3 k-points) to 1.7 min (bands at 320 k-points) on 16 vCPUs, summing to 3.4 min.", "BoltzTraP2, band interpolation and Boltzmann transport (10 atoms, 9 bands, 62 irreducible k-points): 6 s on 4 vCPUs (AMD EPYC).", "Together these used 55 vCPU-minutes."]}}